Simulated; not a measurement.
{"fragment": "BN", "formula": "BN", "face": "NiSi₂(111)", "about": "Part of a survey of atoms and small clusters of C, B, Si and P, some with N or O, which a precursor or co-reactant might leave in the thermal atomic layer deposition of NiSi2 on itself. The slab was cut from the crystal at rev-vdW-DF2's lattice (a = 5.437 Å), and is 10.9 Å thick, with its lowest 50% of atoms held and Si outermost. In rev-vdW-DF2 it had the lowest surface energy of 18 endings of 9 low-index faces that aren't polar, each in its smallest cell, at chemical potentials midway between those of the film's equilibria with its two neighbouring solids. In rev-vdW-DF2's tests of this slab with Cl, CO and an adatom, a finer k-mesh than the energies' moved an energy of adsorption by up to 0.02 eV (2.5%), a wider cell (where the site was the same) by 0.009 eV (1.1%), and more held layers by 0.01 eV (1.2%), where the percentages are of those energies' mean size.", "method": "Plane-wave PAW DFT. rev-vdW-DF2 made the structures and vibrations, from starts that learned potentials proposed, and r²SCAN+rVV10, optB88-vdW and RPBE are single points on those structures. optB88-vdW is close kin to rev-vdW-DF2, so their agreement shows little, and RPBE has no dispersion, so it binds large fragments too weakly. A star marks what is adsorbed. Each fragment is alone in its cell on a clean face, where a film that grows is crowded and rough. Energies are electronic, with no zero-point energy unless they say so. The slab is Ni36Si72, with its lowest 54 atoms held, in a cell of 1.15 nm² by 25 Å, with a dipole correction. Its k-mesh is 2×2 shifted for structures and 3×3 shifted for energies, which are extrapolated from a Gaussian smearing of 0.2 eV. Each energy had a search for lower electronic states. rev-vdW-DF2's also tested for a magnet, and the other methods have spin only where it found one. Free molecules and solids were relaxed in rev-vdW-DF2 too, in cells and meshes of their own, and each method has one cutoff for them and the slab. Atoms count as bonded within 1.22 times the sum of their covalent radii plus 0.1 Å, and hollows of different stacking aren't told apart. Wavenumbers are with the slab held still, so by the reduced mass the stretch of a bond to one of its atoms is too low, by up to about half where that atom is much the lighter.", "search": "The learned potential PET-MAD relaxed 40 starts, which were made by docking it at random sites. It then tried 16 changes to the lowest. Another learned potential relaxed 48 more starts. DFT relaxed 3 of the proposed structures.", "known_errors": ["Against 9 binding energies of H, O and small molecules on Ru, Rh and Ir, derived from measurements, the mean absolute error was 0.33 eV (29% of the mean size) in rev-vdW-DF2, 0.49 (43%) in r²SCAN+rVV10, 0.33 (29%) in optB88-vdW and 0.29 (25%) in RPBE. In rev-vdW-DF2, all of them were too strong. RPBE's error is mostly that of NH₃ and two alkanes, which it binds too weakly or not at all. In rev-vdW-DF2, 7 differences between them of over 0.2 eV (0.61 on average) were 25% off, and 100% had the right sign. So rev-vdW-DF2 missed our pass mark (0.2 eV and 25%, with differences under 50% off and 85% right in sign). Trends between faces are barely tested. No measured case had a halogen, a precursor or a large ligand, or was on Mo or a compound.", "No measured case had B, Si, P, a bare cluster or a C–C scission, and the error in an energy of formation grows with each atom.", "A random 75 early fragments were searched again, about three times as hard and from another seed. In rev-vdW-DF2 that found a state over 0.1 eV lower (3% of a mean formation energy) in 6 of them, by at most 0.8 eV. The larger ones among them had had about 50 to 65 starts on PET-MAD, where later ones have 112."], "formation_energy_eV": {"reaction": "BH3(g) + NH3(g) → BN* + 3 H2(g)", "rev-vdW-DF2": -0.09, "r²SCAN+rVV10": 0.02, "optB88-vdW": -0.13, "RPBE": 0.42, "range": "0.55 eV, 333% of their mean size (0.15 eV without RPBE)", "signs": "differ, but only by RPBE's"}, "in_rev-vdW-DF2": {"bonded": "B to 1 Ni and 1 Si; N to 1 Si", "bonds_to_the_slab_Å": {"B1–Si(s)": [1.98], "B1–Ni(s)": [2.21], "N2–Si(s)": [1.75]}, "own_bonds_Å": {"B1–N2": 1.31}, "bader_charge_e": -1.4, "bader_charges_e": {"B1": 0.56, "N2": -1.97}, "work_function_eV": {"clean": 4.74, "with_it": 4.87}, "d_band_centre_of_the_bonded_atoms_when_clean_eV": -2.67, "largest_move_of_a_slab_atom_Å": 0.09, "poses_and_their_eV_above_it_on_the_structures_mesh": [["B to 1 Ni and 1 Si; N to 1 Si", 0.0], ["B to 1 Ni and 2 Si; N to 1 Ni and 1 Si", 0.23]], "structure_Å": "B1 0.00 0.00 1.22; N2 0.64 -1.13 1.43; Ni(s) -0.50 -0.75 -0.80; Si(s) -0.47 1.54 0.06; Si(s) 1.49 -1.84 0.08"}, "run_times": ["a search for a fragment's poses with the learned potential PET-MAD (110 atoms): 173 s on 16 vCPUs (AMD EPYC).", "relaxations with a learned potential, and not DFT (110 atoms): 6 s on one shared H100.", "rev-vdW-DF2 relaxation of a slab, 4 runs (108 to 110 atoms): 33 to 107 s each on 16 vCPUs (AMD EPYC).", "rev-vdW-DF2 single point on a slab, with a search for lower electronic states, 3 runs (108 to 110 atoms): 17 to 368 s each on 16 vCPUs (AMD EPYC).", "r²SCAN+rVV10 single point on a slab, with a search for lower electronic states, 2 runs (108 to 110 atoms): 141 to 142 s each on 16 vCPUs (AMD EPYC).", "optB88-vdW single point on a slab, with a search for lower electronic states, 2 runs (108 to 110 atoms): 29 to 74 s each on 16 vCPUs (AMD EPYC).", "RPBE single point on a slab, with a search for lower electronic states, 2 runs (108 to 110 atoms): 36 to 76 s each on 16 vCPUs (AMD EPYC, Intel Xeon).", "rev-vdW-DF2 force constants of an adsorbate by finite differences in the DFT code (110 atoms): 309 s on 16 vCPUs (Intel Xeon)."]}